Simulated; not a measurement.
{"formula": "MgAu5Ga", "space_group": "P4/mmm", "property": "Mössbauer parameters", "of": {"nucleus": "197Au"}, "method": {"name": "r²SCAN", "program": "dft", "known_error": "Those of linear gold(I) were 11 to 38% too small, and those of square-planar gold(III) up to 1.9 mm/s off, most of all where the measured one is near zero."}, "notes": ["Spin–orbit coupling is left out, which can move the gradients at and beside Au. In our tests it moved some heavy elements' by next to nothing, and Bi's in Bi₂Se₃ by over half.", "Where the asymmetry is near 1, the signs and Vzz's axis say little."], "caution": "Some of these results are doubtful; see the notes after them.", "structure": {"cell": {"a": 4.182, "c": 7.216}, "sites": [["Mg", "1a", 0, 0, 0], ["Au", "1c", 0.5, 0.5, 0], ["Au", "4i", 0, 0.5, 0.2806], ["Ga", "1b", 0, 0, 0.5]], "relaxed_in": "r²SCAN", "starting_structure": "a calculated one from the Alexandria database"}, "values": {"sites": {"Au1": {"isomer_shift_mm_per_s": null, "quadrupole_splitting_mm_per_s": -0.96, "Vzz_1e21_V_per_m2": -9.08, "asymmetry": 0, "Vzz_axis": "along c"}, "Au2": {"isomer_shift_mm_per_s": null, "quadrupole_splitting_mm_per_s": -0.55, "Vzz_1e21_V_per_m2": -4.64, "asymmetry": 0.84, "Vzz_axis": "at right angles to c"}}}, "ground_state": {"method": "r²SCAN", "program": "dft", "energy_above_hull_meV_per_atom": 61, "magnetic_order": "none"}, "notes_on_the_results": {"notes": ["The parameters are for atoms at rest. Velocities are for the γ ray of 77.3 keV. The splitting has the sign of eQVzz, for the ground level's tabulated quadrupole moment Q of +547 mb (Stone, IAEA, INDC(NDS)-0833, 2021). A site's number counts its element's sites in the structure's order.", "At Au1 the isomer shift comes out as +0.53 mm/s.", "At Au2 the isomer shift comes out as +1.66 mm/s.", "At Au2, a coarser mesh of k-points changes the quadrupole splitting by 0.13 mm/s.", "By Löwdin's projections in the DFT code, Au1's d orbitals hold 9.80 electrons, and dxy + dx²−y² − (dxz + dyz)/2 − dz² is +0.01, with z along the axis of Vzz; Au2's d orbitals hold 9.73 electrons, and dxy + dx²−y² − (dxz + dyz)/2 − dz² is −0.06, with z along the axis of Vzz. These counts move charge from anions to cations, so they compare only between sites with like neighbours, and to about 0.03 electron. A positive imbalance makes Vzz more positive, but uneven p orbitals, which aren't counted, often outweigh it.", "The isomer shift is against a source in Pt, from the density at the nucleus by a straight line that is fitted to the measured shifts of 12 sites. It misses those by nearly a fifth of their range, so the shift isn't given as a value.", "The remaining notes are on the crystal's structure and ground state.", "Another structure of this formula, one from Alexandria in space group P4/mmm too but with its atoms arranged differently, lies 39 meV per atom below the crystal."]}, "run_times": {"this_property": ["r²SCAN single point with electric field gradients (7 atoms, 3,150 k-points): 46 s on 4 vCPUs (Intel Xeon).", "r²SCAN single point with electric field gradients on a coarser k-mesh as a check (7 atoms, 1,452 k-points): 37 s on 4 vCPUs (Intel Xeon).", "r²SCAN single point (7 atoms, 720 k-points): 25 s on 4 vCPUs (Intel Xeon).", "Together these used 7.2 vCPU-minutes."]}}